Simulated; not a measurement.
{"formula": "Ag5SbS4", "space_group": "Cmc2_1", "property": "band gap under pressure", "method": {"name": "r²SCAN, from cells of slightly less and more volume with the shape and atoms relaxed, at 0 K", "program": "dft", "known_error": "In our tests of r²SCAN on nine mostly stiff crystals without moments, the gap's dE/d ln V was on average 1.0 eV from the measured one and its dE/dP 7 meV per GPa, though a soft crystal's error per GPa can be many times that."}, "notes": ["The slopes leave out spin–orbit coupling, which can change them.", "The remaining notes are on the crystal's structure and ground state.", "r²SCAN puts Cu's and Ag's filled d levels too high, so such a compound's gap is typically 0.6 to 1.1 eV too narrow, and can close."], "caution": "Some of these results are doubtful; see the notes after them.", "structure": {"cell": {"a": 7.79, "b": 12.387, "c": 8.811}, "sites": [["Ag", "4a", 0, 0.1426, 0], ["Ag", "8b", 0.1927, 0.0592, 0.3485], ["Ag", "8b", 0.1845, 0.3776, 0.161], ["Sb", "4a", 0, 0.3267, 0.5645], ["S", "4a", 0, 0.0254, 0.6522], ["S", "4a", 0, 0.4843, 0.9713], ["S", "8b", 0.2318, 0.2659, 0.3974]], "relaxed_in": "r²SCAN", "starting_structure": "a measured one from the Crystallography Open Database"}, "values": {"gap_slope_with_pressure_meV_per_GPa": null, "gap_slope_with_log_volume_eV": null, "least_direct_gap_slope_with_log_volume_eV": null, "hydrostatic_bulk_modulus_GPa": 37.1}, "ground_state": {"method": "r²SCAN", "program": "dft", "energy_above_hull_meV_per_atom": 8, "band_gap_eV": 1.01, "band_gap_with_spin_orbit_eV": 0.98, "magnetic_order": "none"}, "notes_on_the_results": {"notes": ["With 2% less and more volume (steps of 0.02 in ln V), and the shape and atoms relaxed, the pressure changes by +0.82 and −0.67 GPa, which is a bulk modulus of 37.1 GPa. Each 1% of volume changes a by 0.01%, b by 0.24% and c by 0.74%.", "The r²SCAN gap changes by +44 meV when squeezed and by −53 meV when stretched. Those make no single slope. The squeezed side alone gives a dE/d ln V of −2.20 eV and the stretched side −2.66, and neither counts as a result.", "The least direct gap changes by +44 meV when squeezed and by −53 meV when stretched. Those make no single slope. The squeezed side alone gives a dE/d ln V of −2.20 eV and the stretched side −2.66, and neither counts as a result.", "Its elastic constants didn't settle whether the structure is mechanically stable, and these results are for it with its symmetry kept."]}, "run_times": {"this_property": ["r²SCAN relaxation in a fixed cell, 6 runs (20 atoms, 96 k-points): from 34 s (3 steps) to 57 s (5 steps) on 16 vCPUs (AMD EPYC), summing to 4.5 min.", "r²SCAN single point with band energies, 3 runs (20 atoms, bands at 26 k-points): from 16 s (60 k-points) to 18 s (36 k-points) on 16 vCPUs (AMD EPYC), summing to 51 s.", "Together these used 86 vCPU-minutes."]}}